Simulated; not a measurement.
{"formula": "BaSn4(PO4)6", "space_group": "R-3", "property": "relaxed structure and formation energy", "method": {"name": "r²SCAN", "program": "dft", "known_error": "On oxides and halides in our tests, it missed measured formation enthalpies by 0.07 eV per atom and volumes by 1% on average. Its competing phases and elements may have used any of our builds. Put on one zero, their energies agreed within 0.13 meV per atom in nine of ten, but about one magnetic run in fifty ended in another state."}, "notes": ["A learned potential took the relaxation's first steps, and DFT finished it. No distortion of lower symmetry was looked for, except any that an order of spins or orbitals brings, so the crystal may be unstable against one.", "The values with spin–orbit coupling rest on a further run, with no atom moved. All the others leave it out.", "The hull is built from a list of measured and predicted phases of these elements, in the same method. Most of those were relaxed by a learned potential and then loosely by DFT, which in a few left the potential's cell as it was.", "A label such as Sn1 counts that element's sites, in the structure's order.", "The formation energy is relative to bcc Ba, grey Sn, black P (measured enthalpies usually start from red P or else from white P, which lies higher) and O₂ molecules.", "Our list of phases has no other structure of this formula, so none was compared.", "The gap in r²SCAN is typically 20 to 30% too narrow, by our tests."], "values": {"formation_energy_eV_per_atom": -2.338, "energy_above_hull_meV_per_atom": 0, "cohesive_energy_eV_per_atom": 5.3, "band_gap_eV": 4.55, "gap_is_direct": true, "least_direct_gap_eV": 4.55, "density_g_per_cm3": 4.13, "volume_Å3_per_atom": 13.57, "magnetic_order": "none", "formation_energy_with_spin_orbit_eV_per_atom": -2.335, "band_gap_with_spin_orbit_eV": 4.55, "least_direct_gap_with_spin_orbit_eV": 4.55, "dimensions_of_bonding": 3, "is_polar": false, "nearest_neighbours_Å": {"P–O": 1.52, "Sn–O": 2.0, "Ba–O": 2.7}, "neighbours": {"Ba": "12 O (6 at 2.70 and 6 at 3.24 Å)", "Sn1 and Sn2": "6 O at 2.00 to 2.07 Å [SnO₆ octahedron, angles 82 to 101°]", "P": "4 O (2 at 1.52 and 2 at 1.55 Å)", "O1 and O3": "1 P at 1.52 Å and 1 Sn at 2.00 to 2.02 Å (P–O–Sn 146 to 151°)", "O2": "1 P at 1.55 Å, 1 Sn at 2.07 Å (P–O–Sn 138°) and 1 Ba at 2.70 Å", "O4": "1 P at 1.55 Å, 1 Sn at 2.07 Å (P–O–Sn 133°) and 1 Ba at 3.24 Å"}, "shortest_distances_of_other_pairs_Å": {"Ba–Sn": 3.56, "Ba–P": 3.57}, "lowest_mixture_of_other_formulas": [{"formula": "SnP2O7", "space_group": "P-1", "share_of_atoms": 0.571, "formation_energy_eV_per_atom": -2.238, "structure_is_from": "the Materials Project"}, {"formula": "BaSn(PO4)2", "space_group": "C2/m", "share_of_atoms": 0.343, "formation_energy_eV_per_atom": -2.593, "structure_is_from": "the Materials Project"}, {"formula": "SnO2", "space_group": "P4_2/mnm", "share_of_atoms": 0.086, "formation_energy_eV_per_atom": -1.869, "structure_is_from": "the Materials Project"}], "energy_above_that_mixture_meV_per_atom": -10}, "structure": {"cell": {"a": 8.311, "c": 23.826}, "sites": [["Ba", "3a", 0, 0, 0], ["Sn", "6c", 0, 0, 0.1493], ["Sn", "6c", 0, 0, 0.3469], ["P", "18f", 0.002, 0.2904, 0.2506], ["O", "18f", 0.0224, 0.2112, 0.1953], ["O", "18f", 0.035, 0.8319, 0.0925], ["O", "18f", 0.0827, 0.859, 0.397], ["O", "18f", 0.0913, 0.8575, 0.7026]], "relaxed_in": "r²SCAN", "before_relaxation": {"source": "a guess, made by putting other elements into another crystal's structure, and relaxing or resizing it with learned potentials", "space_group": "R-3", "cell": {"a": 8.326, "c": 23.758}, "sites": [["Ba", "3a", 0, 0, 0], ["Sn", "6c", 0, 0, 0.1492], ["Sn", "6c", 0, 0, 0.3469], ["P", "18f", 0.0014, 0.2902, 0.2507], ["O", "18f", 0.0194, 0.2105, 0.1951], ["O", "18f", 0.0363, 0.8326, 0.092], ["O", "18f", 0.0834, 0.8588, 0.3971], ["O", "18f", 0.0925, 0.8581, 0.7025]]}}, "notes_on_the_results": {"notes": ["Through its 12 O, Ba shares faces with 2 Sn, edges with 6 P, and corners with 6 Sn. Through its 6 O, Sn1 shares a face with 1 Ba, and corners with 6 P. Through its 6 O, Sn2 shares corners with 3 Ba and 6 P. Through its 4 O, P shares an edge with 1 Ba, and corners with 4 Sn.", "The relaxed crystal is itself among the listed phases, one built by analogy with a form of CaSn₄P₆O₂₄.", "No moments survive from a start with parallel spins.", "The band gap is direct, at Γ. The valence bands are as high at a point near k = (0.07, 0, 0.47), to within 0.01 eV. Here k is in the reciprocal axes of the conventional cell."]}, "run_times": {"relaxation_and_ground_state": ["The learned potential PET-MAD, first guess at the structure, which DFT may not use (35 atoms): 11 s on 4 vCPUs (Intel Xeon).", "r²SCAN single point, 2 runs (35 atoms): 11 s (25 k-points, spin-polarised) and 13 s (98 k-points) on 16 vCPUs (AMD EPYC).", "r²SCAN single point (35 atoms, 16 k-points): 12 s on 4 vCPUs (AMD EPYC).", "r²SCAN relaxation (35 atoms, 25 k-points, 6 steps): 12 s on 16 vCPUs (AMD EPYC).", "r²SCAN single point with band energies, 2 runs (35 atoms, 25 k-points): 10 s (bands at 18 k-points) and 22 s (bands at 43 k-points) on 16 vCPUs (AMD EPYC).", "r²SCAN+SOC single point with band energies (35 atoms, 16 k-points, bands at 10 k-points): 19 s on 16 vCPUs (AMD EPYC).", "Together these used 25 vCPU-minutes."]}}